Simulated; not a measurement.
{"formula": "ZnGa2S4", "space_group": "I-4", "property": "point defect", "of": {"defect": "S on Ga's site", "site": ["Ga", "2c", 0, 0.5, 0.25]}, "method": {"name": "r²SCAN supercell at one k-point, searched from several starting structures in PBEsol, corrected for its size, and set against HSE06's band edges", "program": "VASP 6.6.1, with our DFT code for the band edges and the permittivity, and pydefect 0.10.1 for the correction", "known_error": "This sort of defect wasn't checked systematically, but donors' levels deeper than 0.1 eV were 0.4 eV from measured ones on average, and anion vacancies' 0.6 eV, and localised holes were up to 0.8 eV too deep; formation energies were 0.5 eV off for Schottky and Frenkel pairs, nearly all in halides, and a like calculation of neutral oxygen vacancies was 0.8 eV off."}, "notes": ["The remaining notes are on the crystal's structure and ground state.", "The gap in r²SCAN is typically 20 to 30% too narrow, by our tests."], "caution": "Some of these results are doubtful; see the notes after them.", "structure": {"cell": {"a": 5.311, "c": 10.399}, "sites": [["Zn", "2a", 0, 0, 0], ["Ga", "2b", 0, 0, 0.5], ["Ga", "2c", 0, 0.5, 0.25], ["S", "8g", 0.241, 0.2503, 0.6301]], "relaxed_in": "r²SCAN", "starting_structure": "a calculated one from the Materials Project"}, "values": {"host_band_gap_eV": 3.54, "stable_charges": [3, 2, 1, 0, -1, -2, -3], "further_charges_may_be_stable": true, "transition_levels": [{"charges": "+3/+2", "above_valence_band_eV": 0.04, "below_conduction_band_eV": 3.5}, {"charges": "+2/+1", "above_valence_band_eV": 0.17, "below_conduction_band_eV": 3.37}, {"charges": "+1/0", "above_valence_band_eV": null, "below_conduction_band_eV": null}, {"charges": "0/-1", "above_valence_band_eV": 1.82, "below_conduction_band_eV": 1.72, "kind": "hole localised at the defect"}, {"charges": "-1/-2", "above_valence_band_eV": 2.89, "below_conduction_band_eV": 0.65}, {"charges": "-2/-3", "above_valence_band_eV": 3.0, "below_conduction_band_eV": 0.54}], "formation_energy_with_fermi_level_at_valence_band_top_eV": {"+3": 1.32, "+2": 1.36, "+1": 1.54, "0": 2.6, "-1": 4.42, "-2": 7.31, "-3": 10.31}, "formation_energy_with_fermi_level_in_mid_gap_eV": 2.6, "growth_for_these_energies": {"favours_the_defect": "most", "chemical_potentials_from_elements_at_0_K_eV": {"S": 0.0, "Ga": -2.14}, "in_equilibrium_with": ["elemental S", "solid ZnS from the Materials Project"]}, "opposite_growth": {"chemical_potentials_from_elements_at_0_K_eV": {"S": -1.16, "Ga": -0.39}, "in_equilibrium_with": ["solid ZnS from the Materials Project", "solid GaS from the Materials Project"], "adds_to_formation_energy_eV": 2.91}, "unpaired_electrons": {"+3": 0, "+2": 1, "+1": 0, "0": 1, "-1": 0, "-2": 1, "-3": 0}, "capture_of_a_carrier": {"charge_before": 0, "captures": "electron", "zero_phonon_line_eV": 1.72, "relaxation_energy_eV": 0.43, "mean_phonon_energy_meV": 34, "huang_rhys_factor": 12.3, "classical_barrier_to_nonradiative_capture_eV": 0.99, "emission_peak_if_radiative_eV": 1.3, "emission_width_at_300_K_eV": 0.37}}, "ground_state": {"method": "r²SCAN", "program": "our DFT code", "energy_above_hull_meV_per_atom": 0, "magnetic_order": "none"}, "notes_on_the_results": {"notes": ["Charges from +3 to −3 were calculated, in a supercell of 56 atoms whose images lie 10.6 Å apart. There, at one mean-value k-point, away from Γ, VASP relaxed 22 defect structures with PBEsol, and then, with r²SCAN, the best at each charge that the defect held. A relaxation stops, often at its first step in the second functional, once it is predicted to gain under 4 meV more in the first or 8 meV in the second, and that gain is counted. One that runs out of steps may have up to 50 meV left. The size correction (after Kumagai and Oba) uses a static permittivity of 8.4 to 8.9 by axis. Of two sites it is on the one that is lowest at a charge of +3, by 0.13 eV in PBEsol. Its other charges were started only there, and on another site its levels may differ.", "Aligned by the mean electrostatic potential, HSE06's valence-band top lies 0.41 eV below r²SCAN's, and its conduction-band bottom 0.20 eV above r²SCAN's, whose gap is 2.93 eV with the supercell's settings. Unless it is said below, a deep level stays put while those edges move, so its depth changes by that edge's shift.", "The level (+1/0) isn't settled, since if the localised hole comes out too deep, it comes out too near the valence band. The crossing (+1/−1) doesn't depend on that, and lies 1.44 eV above the valence-band top. At the level (0/−1) the hole is localised on a pair of S that were 3.24 Å apart. Its energy is taken from the orbital that it empties, in the distorted cell with that orbital filled, since r²SCAN would spread it out, and moves with the valence-band top from r²SCAN to HSE06.", "At a charge of +3, it has 4 S at 2.07 Å, where Ga had 4 S at 2.28 Å. At a charge of +2, with one unpaired electron and 75% of the atoms' spin on four S, it has 4 S at 2.18 to 2.25 Å, where Ga had 4 S at 2.28 Å. At a charge of +1, it has 2 S at 2.08 to 2.16 Å, where Ga had 4 S at 2.28 Å (of which 2 S are now 2.60 Å away). At a charge of −1, it has 3 S at 2.12 to 2.56 Å, where Ga had 4 S at 2.28 Å (of which 1 S is now 3.24 Å away), and lies 0.8 Å off the site. At a charge of −2, with one unpaired electron and 58% of the atoms' spin on one S, it has 2 S at 2.22 to 2.51 Å, where Ga had 4 S at 2.28 Å (of which 2 S are now 2.87 to 3.21 Å away), and lies 1.0 Å off the site. At a charge of 0 the defect has the localised hole. It is shared by two S, which close from 3.24 to 2.90 Å and hold 44% and 28% of its orbital.", "At a charge of 0 the defect can capture an electron from the conduction-band bottom, which frees 1.72 eV. The atoms then move, by 3.2 amu^½ Å in mass-weighted distance, and give 0.43 eV to phonons, so the emission peaks at 1.30 eV. Of that relaxation, 0.10 eV is the correction for the cell's size, mostly for the ions' polarisation beyond it. The motion and its forces are only those within the cell. By the forces that set off that motion, the phonons' mean energy is 34 meV, and so the Huang–Rhys factor is 12. That makes the band 0.29 eV wide at half its height in the cold, and 0.37 eV at 300 K. The two states' parabolas cross 0.99 eV up, which is the classical barrier to capture without light. Any error in HSE06's gap passes into these energies. Stiff modes rule the phonons' mean energy, so the Huang–Rhys factor is a lower bound. In our tests in GaN, this method's emission peaks were 0.15 to 0.9 eV too low.", "That near the valence-band top, and at so high a charge, (+3/+2) and (+2/+1) may not lie in the gap at all, given the error of the correction for the cell's size.", "A separate search, for the crystal's doping limits, found this defect lower, with a formation energy at the valence-band top of 1.09 eV at a charge of +2, though perhaps on another site. So a stable charge or a level may be missing or wrong here.", "These numbers aren't settled, and are only for information. Counted from the valence-band top, the runs put the level (+1/0) at 1.06 eV.", "With the Fermi level less than 0.10 eV below the conduction-band bottom its energy is below zero, so it would form until it had pushed the Fermi level back.", "The size correction reaches 1.8 eV, so the energy at a charge of +3 and −3 is less sure. The level (+3/+2) lies inside r²SCAN's own valence band, and would leave the gap if it moved with that edge to HSE06's. The level (+2/+1) lies inside r²SCAN's own valence band, and would leave the gap if it moved with that edge to HSE06's. The charges +2 and −2 are stable by 0.07 eV at most, which is within this method's error, so they may not all be stable. Its structure at a charge of −3 isn't described here, and may differ by bonds that are broken or made. Only the nearest neighbours are listed, so longer bonds may be left out. HSE06 often makes so wide a gap too narrow, by a few tenths of an eV or, in the widest, by over 2 eV, so levels may lie further from one edge or both than is given, and one just inside the true gap may be missed. The edges' error also passes into the formation energies of charged states, and of those with a shallow or localised carrier."]}, "run_times": {"this_property": ["Our DFT code, r²SCAN single point (7 atoms, 75 k-points): 6 s on 4 vCPUs (AMD EPYC).", "Our DFT code, HSE06 single point with band energies (7 atoms, 75 k-points, bands at 3 k-points): 35 s on 16 vCPUs (AMD EPYC).", "Our DFT code, r²SCAN single point with band energies (7 atoms, 128 k-points, bands at 4 k-points): 7 s on 4 vCPUs (AMD EPYC).", "Our DFT code, r²SCAN DFPT Γ-point phonons, permittivity and Born charges with their ground state (7 atoms, 5×5×5 k-mesh, further k-points of its own for the field's response): 15 s on 16 vCPUs (AMD EPYC).", "pydefect, finite-size charge corrections, 33 runs: 2 to 4 s each on 4 vCPUs, summing to 93 s.", "Its runs, timed or not, include those on the perfect crystal, and any on an element, but not those behind its hull of competing phases."]}}